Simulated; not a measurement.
{"formula": "PuGe3", "space_group": "Pm-3m", "property": "plasma frequency and Fermi velocity", "method": {"name": "r²SCAN", "program": "The DFT code and BoltzTraP2 26.3.1", "known_error": "In our tests on 28 metals, its plasma frequencies missed the measured ones by 13% in the median and were mostly too high, most of all in the magnets Fe and FeSn, at 1.7 and 2.6 times the measured."}, "notes": ["BoltzTraP2 interpolated the bands from 5848 irreducible k-points. The sums over the Fermi surface are at 300 K, without spin–orbit coupling. The plasma frequency is Drude's, unscreened. All electrons are taken to have one mean free path λ, which isn't calculated. Correlations that make electrons heavier are left out.", "In reality an actinide's 5f bands are much changed by spin–orbit coupling and by correlation, which are left out, so these figures are only a rough guide wherever those bands reach the Fermi level.", "These are the figures of the magnetic order that is given, and can change much with that order.", "The remaining notes are on the crystal's structure and ground state.", "A partly filled 5f shell has several states in r²SCAN, and a calculation can end in one that is up to 0.1 eV per atom above the lowest, with another gap and another ranking of the magnetic orders. In our tests, r²SCAN's volumes for metals with moments on plutonium ran from 6% too small to 10% too large.", "The ground state's moments on plutonium are the spins alone, without the orbital moments that spin–orbit coupling brings. The real moments on plutonium, and their order, may be quite different, and in many such metals they vanish.", "DFT can miss strong correlation in the 5f bands of plutonium, so the real states at the Fermi level may be quite different.", "r²SCAN can give a metal moments that are too large, or that the real one lacks, and can choose the wrong order."], "caution": "The crystal's structure or ground state is in some doubt; see the notes after the results.", "values": {"plasma_frequency_eV": 4.05, "rms_fermi_velocity_1e5_m_per_s": 3.73, "resistivity_times_mean_free_path_1e-16_ohm_m2": 13.4}, "structure": {"cell": {"a": 4.257}, "sites": [["Pu", "1a", 0, 0, 0], ["Ge", "3c", 0, 0.5, 0.5]], "relaxed_in": "r²SCAN", "starting_structure": "a calculated one from the Materials Project"}, "ground_state": {"method": "r²SCAN", "program": "dft", "energy_above_hull_meV_per_atom": 16, "magnetic_order": "antiferromagnetic"}, "notes_on_the_results": {"notes": ["The remaining notes are on the crystal's structure and ground state.", "Learned potentials relaxed some other structures of this formula and put them higher, and DFT didn't calculate them, so one may still be lower.", "In its magnetic order, a distortion strains the crystal by up to 1.4%, which is averaged out in the structure that is given."]}, "run_times": {"this_property": ["r²SCAN single point with band energies, 17 runs (8 atoms, 1,728 k-points, spin-polarised): from 50 s (bands at 140 k-points) to 1.9 min (bands at 975 k-points) on 16 vCPUs (AMD EPYC), summing to 22 min.", "BoltzTraP2, band interpolation and Boltzmann transport, 5 runs (8 atoms, 10 bands): from 6 s (60 irreducible k-points) to 38 s (2,160 irreducible k-points) on 4 vCPUs (Intel Xeon), summing to 78 s.", "BoltzTraP2, band interpolation and Boltzmann transport (8 atoms, 10 bands, 5,848 irreducible k-points): 2.5 min on 32 vCPUs (Intel Xeon).", "Together these used 7.4 vCPU-hours."]}}